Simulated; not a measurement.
{"formula": "Cs3UCl7", "space_group": "Cm", "property": "magnetic ground state among collinear orders", "method": {"name": "r²SCAN+U (U = 1 eV on uranium)", "program": "dft", "known_error": "On oxides and halides of Ce and uranium we have tested it on only two measured magnets, which are too few to give its error."}, "notes": ["The moments are spins alone, and a site's is that within a sphere whose radius is about 0.4 of its atom's shortest bond.", "The values with spin–orbit coupling rest on a further run, with no atom moved and the spins started along c. All the others leave it out. A small change in an actinide's spin doesn't show that the coupling matters little.", "The moments on uranium are the spins alone, without the orbital moment, which opposes the spin and is usually as large or larger. The real moments on uranium, and their order, may be quite different, or they may vanish.", "In our tests on UO₂, CeO₂ and CeF₃, the gap in r²SCAN+U was about 1 to 3 eV too narrow (against the measured gaps in Chen and Kaltsoyannis, J. Phys. Chem. C 126, 11426, 2022; Lukens et al., Chemical Science, 2023; and Itoh et al., Journal of Luminescence, 2009).", "With spin–orbit coupling a gap in r²SCAN+U is usually too narrow, so it needn't be nearer the real one than the gap without."], "caution": "Some of these results are doubtful; see the notes after them.", "values": {"magnetic_order": "ferromagnetic", "kind_of_order_is_decided_in_this_method": false, "net_moment_μB_per_formula_unit": 2.0, "magnetisation_T": 0.055, "site_moments_μB": {"U": 1.88}, "with_spin_orbit": {"sizes_of_spin_moments_μB": {"U": 1.77}, "net_spin_moment_μB_per_formula_unit": 1.89}, "without_it_on_the_same_k_points": {"sizes_of_spin_moments_μB": {"U": 1.88}, "net_spin_moment_μB_per_formula_unit": 2.0}}, "structure": {"cell": {"a": 11.64, "b": 10.56, "c": 8.792, "beta": 128.38}, "sites": [["Cs", "2a", 0, 0, 0], ["Cs", "4b", 0.015, 0.2731, 0.5866], ["U", "2a", 0.5573, 0, 0.137], ["Cl", "2a", 0.375, 0, 0.2242], ["Cl", "2a", 0.7097, 0, 1.0049], ["Cl", "2a", 0.8376, 0, 0.5066], ["Cl", "4b", 0.1225, 0.2607, 0.2932], ["Cl", "4b", 0.375, 0.1597, 0.836]], "relaxed_in": "r²SCAN+U (U = 1 eV on uranium)", "starting_structure": "a calculated one from the Alexandria database"}, "ground_state": {"method": "r²SCAN+U", "program": "dft", "energy_above_hull_meV_per_atom": 51}, "notes_on_the_results": {"notes": ["The magnetic order is undecided, since the lowest states are too close to rank with confidence. One of them has opposed spins and no net moment, and the values are for another. The spins lie 7.8 Å or more apart and hardly couple, so they would be paramagnetic at all but the lowest temperatures.", "This is the lowest state found from nine collinear starts. With the full k-points, and relaxed only where that promised a gain, the best other state, in which the share of U–U pairs that are opposed is all at 7.85 Å, all at 7.87 Å and none at 8.66 Å, lies within 0.1 meV per U of it.", "An order of the f orbitals strains the crystal by up to 0.4% and shifts atoms by up to 0.03 Å, which is averaged out in the structure that is given. Before that averaging, U has 7 Cl at 2.66 to 2.84 Å.", "The electrons with a U may settle in several states, and this is the lowest that a search found in this cell. The orbitals with a U have less symmetry than the starting structure, and the atoms were free to follow."]}}